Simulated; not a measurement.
{"formula": "C14H12N4O2S", "space_group": "P-1", "property": "Bader charges", "method": {"name": "r²SCAN+rVV10, with Bader's analysis of the density", "program": "our DFT code", "known_error": "In our tests on over 100 crystals, our DFT code's and VASP's mean charges of an element differed by 0.01 e in the median, and by about 0.3 e at most, in perchlorates, where our DFT code's match a calculation with all the electrons."}, "notes": ["Sites are numbered by element in the order of the structure's list, and are given only where an element's atoms differ by 0.05 e or more.", "A Bader charge is not an oxidation state: in a salt it's usually smaller, and in an alloy it also counts how the atoms share the space.", "Our own script averages the atoms' charges, and gives any maximum of the density on a bond between two like atoms of a non-metal or metalloid to those atoms.", "The remaining notes are on the crystal's structure and ground state.", "In a crystal of molecules, the gap in r²SCAN+rVV10 was typically 35 to 45% narrower than by G₀W₀ in our tests."], "values": {"mean_charges_e": {"C": 0.26, "H": 0.16, "O": -1.23, "N": -0.85, "S": 0.26}, "charges_of_unlike_sites_e": {"C1": -0.23, "C2": -0.01, "C3": 1.1, "C4": 0.06, "C5": 0.63, "C6": -0.01, "C7": -0.3, "C8": 1.92, "C9": -0.03, "C10": 0.01, "C11": -0.02, "C12": -0.04, "C13": -0.02, "C14": 0.56, "H1": 0.13, "H2": 0.07, "H3": 0.06, "H4": 0.04, "H5": 0.06, "H6": 0.08, "H7": 0.1, "H8": 0.11, "H9": 0.08, "H10": 0.63, "H11": 0.54, "H12": 0.06, "O1": -1.26, "O2": -1.2, "N1": -0.9, "N2": -0.83, "N3": -0.77, "N4": -0.91}, "mean_basin_volumes_Å3": {"C": 9.9, "H": 5.8, "O": 17.3, "N": 12.9, "S": 24.4}}, "structure": {"cell": {"a": 5.538, "b": 8.955, "c": 13.981, "alpha": 75.69, "beta": 84.12, "gamma": 75.97}, "sites": [["C", "2i", 0.0305, 0.3455, 0.1341], ["C", "2i", 0.0562, 0.1643, 0.0376], ["C", "2i", 0.0525, 0.5466, 0.7135], ["C", "2i", 0.1075, 0.4378, 0.1962], ["C", "2i", 0.1348, 0.7599, 0.3604], ["C", "2i", 0.1753, 0.2169, 0.1037], ["C", "2i", 0.1799, 0.7467, 0.9815], ["C", "2i", 0.2128, 0.4498, 0.5813], ["C", "2i", 0.3109, 0.9746, 0.382], ["C", "2i", 0.3146, 0.8568, 0.3313], ["C", "2i", 0.331, 0.067, 0.7693], ["C", "2i", 0.339, 0.952, 0.7176], ["C", "2i", 0.4807, 0.07, 0.3582], ["C", "2i", 0.4964, 0.8378, 0.2535], ["H", "2i", -0.0018, 0.7827, 0.4196], ["H", "2i", 0.1097, 0.5576, 0.1527], ["H", "2i", 0.1432, 0.0651, 0.0053], ["H", "2i", 0.1709, 0.989, 0.4413], ["H", "2i", 0.1913, 0.0847, 0.8281], ["H", "2i", 0.3001, 0.3826, 0.217], ["H", "2i", 0.2048, 0.8779, 0.7364], ["H", "2i", 0.315, 0.76, 0.0277], ["H", "2i", 0.3624, 0.1635, 0.1279], ["H", "2i", 0.38, 0.6691, 0.2294], ["H", "2i", 0.4763, 0.5946, 0.555], ["H", "2i", 0.4745, 0.1602, 0.3982], ["O", "2i", 0.2564, 0.3733, 0.5165], ["O", "2i", 0.509, 0.7292, 0.2004], ["N", "2i", 0.0345, 0.4404, 0.6596], ["N", "2i", 0.1388, 0.649, 0.3154], ["N", "2i", 0.2263, 0.6212, 0.676], ["N", "2i", 0.3214, 0.5627, 0.5945], ["S", "2i", 0.2546, 0.5981, 0.919]], "relaxed_in": "r²SCAN+rVV10", "starting_structure": "a measured one from the Crystallography Open Database"}, "ground_state": {"method": "r²SCAN+rVV10", "program": "our DFT code", "energy_above_hull_meV_per_atom": 265, "magnetic_order": "none"}, "notes_on_the_results": {"notes": ["The remaining notes are on the crystal's structure and ground state.", "Its volume ends 7% smaller than in the measured structure from which it began. The calculation leaves out thermal and zero-point expansion."]}, "run_times": {"this_property": ["Our DFT code, r²SCAN+rVV10 single point with Bader charges (66 atoms, 72 k-points): 85 s on 16 vCPUs (Intel Xeon)."]}}